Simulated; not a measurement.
{"formula": "Mg2CdTe3", "space_group": "Cc", "property": "point defect", "of": {"defect": "Li on Mg's site", "site": ["Mg", "4a", 0.0017, 0.2495, 0.5001]}, "method": {"name": "HSE06 supercell at one k-point, with the atoms held where r²SCAN+rVV10 left them after a search in PBEsol, and corrected for its size", "program": "VASP 6.6.1, with our DFT code for the band gap and the permittivities, and pydefect 0.10.1 for the correction", "known_error": "Only two deep acceptors' levels were checked, which were 0.06 and 0.13 eV deeper than measured; it binds localised holes less deeply than our study in r²SCAN, by up to 2 eV in the widest gaps."}, "notes": ["Only the nearest neighbours are listed, so longer bonds may be left out.", "The remaining notes are on the crystal's structure and ground state.", "The gap in r²SCAN+rVV10 is typically 20 to 30% too narrow, by our tests.", "With spin–orbit coupling a gap in r²SCAN+rVV10 is usually too narrow, so it needn't be nearer the real one than the gap without."], "caution": "Some of these results are doubtful; see the notes after them.", "structure": {"cell": {"a": 7.914, "b": 13.713, "c": 7.921, "beta": 109.45}, "sites": [["Mg", "4a", 0, 0.0831, 0], ["Mg", "4a", 0.0017, 0.2495, 0.5001], ["Cd", "4a", 0.0016, 0.4161, 1.0007], ["Te", "4a", 0.3733, 0.0853, 0.122], ["Te", "4a", 0.3748, 0.2524, 0.6272], ["Te", "4a", 0.3806, 0.4166, 0.1272]], "relaxed_in": "r²SCAN+rVV10", "starting_structure": "a calculated one from the Alexandria database"}, "values": {"host_band_gap_eV": 2.71, "stable_charges": [0, -1], "further_charges_may_be_stable": true, "transition_levels": [{"charges": "0/-1", "above_valence_band_eV": null, "below_conduction_band_eV": null}]}, "ground_state": {"method": "r²SCAN+rVV10", "program": "our DFT code", "energy_above_hull_meV_per_atom": 2, "magnetic_order": "none"}, "notes_on_the_results": {"notes": ["Charges from +1 to −1 were calculated, in a supercell of 48 atoms whose images lie 12.1 Å apart. There, at one mean-value k-point, away from Γ, VASP relaxed nine defect structures with PBEsol, and then, with r²SCAN+rVV10, the best at each charge that the defect held. A relaxation stops, often at its first step in the second functional, once it is predicted to gain under 4 meV more in the first or 8 meV in the second, and that gain is counted. One that runs out of steps may have up to 50 meV left. The size correction (after Kumagai and Oba) uses a static permittivity of 8.1 to 8.2 by axis. Of two sites it is on the one that is lowest at a charge of −1, by 0.00 eV in PBEsol. Its other charges were started only there, and on another site its levels may differ.", "VASP then ran HSE06 on two of the defect's structures and on the perfect cell, with the atoms held. Those are the states that were stable in r²SCAN or might become so, and the hybrid hasn't tested any other charge. The valence-band top is the perfect cell's highest level, moved by r²SCAN's step from its k-point to the true top, and the gap of 2.7 eV is HSE06's by our DFT code. These values leave out spin–orbit coupling, which narrows the ground state's gap by 0.26 eV.", "As the Fermi level rises through the gap, the defect's charge goes from 0 to −1. (0/−1) isn't settled: at a charge of 0, the study in r²SCAN, with self-interaction taken out, traps its hole, and the hybrid binds it less than that study does, and by under 0.6 eV if at all, on a structure from that study. It isn't known whether the defect can turn positive.", "Counting from the valence-band top, the study from r²SCAN+rVV10's energies, in the same gap, has (0/−1) at 0.51 eV. That study's energy at a charge of 0 isn't plain r²SCAN's, whose self-interaction tends to spread a carrier. The trapped hole's energy is taken from its orbital, as calculated in the same structure without that carrier.", "At a charge of −1, it has 4 Te at 2.72 Å, where Mg had 4 Te at 2.79 Å.", "With self-interaction taken out, the study in r²SCAN traps a hole 0.51 eV from the valence-band top, at a charge of 0. Methods can differ by half an eV or more on such a carrier, even on one structure.", "These further numbers aren't settled. A state at a charge of 0 isn't counted, since a carrier is bound less than in r²SCAN with its self-interaction taken out. If it is counted, then by HSE06's own states, at 0 and −1, (0/−1) lies 0.21 eV above the valence-band top. The energy of so spread a hole depends on the cell. At its one k-point, the perfect crystal's highest filled level lies 0.05 eV below the valence-band top, and the hole gains up to 0.08 eV by exchange with itself.", "No starting structure put a second hole into the first one's distortion, so a state with two may lie lower than any here, which would deepen its level or add one.", "HSE06 often makes so wide a gap too narrow, by a few tenths of an eV or, in the widest, by over 2 eV, so levels may lie further from one edge or both than is given, and one just inside the true gap may be missed."]}, "run_times": {"this_property": ["Our DFT code, r²SCAN single point, 2 runs (12 atoms): 36 s (3×3×3 k-mesh) and 56 s (96 k-points) on 4 vCPUs (Intel Xeon Platinum 8488C).", "Our DFT code, r²SCAN single point with band energies, 3 runs (12 atoms): from 12 s (3×3×3 k-mesh, bands at 5 k-points) to 37 s (3×3×3 k-mesh, bands at 80 k-points) on 4 vCPUs (AMD EPYC), summing to 81 s.", "Our DFT code, HSE06 single point with band energies (12 atoms, 3×3×3 k-mesh, bands at 1 k-point): 86 s on 16 vCPUs (AMD EPYC).", "Our DFT code, r²SCAN DFPT Γ-point phonons, permittivity and Born charges with their ground state (12 atoms, 36 k-points, further k-points of its own for the field's response): 77 s on 16 vCPUs (AMD EPYC).", "pydefect, finite-size charge corrections, 16 runs: 2 to 3 s each on 4 vCPUs, summing to 40 s.", "Its runs, timed or not, include those on the perfect crystal, and the semilocal search for the defect's structures."]}}